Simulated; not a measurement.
{"property": "hyperfine couplings of a paramagnetic defect, as ESR and ENDOR would see them", "host": "β-Si₃N₄", "formula": "Si3N4", "defect": "C on a site of N next to Si on a site of N", "symbol": "C_N–Si_N", "charge": 1, "spin_S": "1/2", "lies_on": "site 1 of N's 2 kinds (3 Si at a mean 1.73 Å in the crystal) and site 1 of N's 2 kinds (3 Si at a mean 1.73 Å in the crystal)", "method": "Every coupling is calculated by DFT, and not measured, in the plane-wave PAW program VASP 6.6.1 (a patched build), with the tensors as in Szász, Hornos, Marsman and Gali (Phys. Rev. B 88, 075202). Each is under its method's name: the screened hybrid HSE06; DD-PBE0, an unscreened hybrid with a share of 1/ε∞ = 0.248 of exact exchange (with ε∞ from r²SCAN in our DFT code); the meta-GGA r²SCAN; or the GGA PBEsol. With less exact exchange a trapped carrier tends to spread further. The cell has 168 sites, on r²SCAN's lattice from our DFT code, with the Γ point alone, a cutoff of 400 eV and the PAW files C, N and Si_GW. The starting structure and the spin came from an earlier search over sites, shapes and spins, in r²SCAN and HSE06 in our DFT code. HSE06 relaxed it at that spin, aiming at forces under 0.05 eV/Å. Each method was then made self-consistent at that one structure and spin, from HSE06's orbitals. The contact term includes VASP's perturbative term for the core's polarisation at C and N, which VASP finds with a GGA's potential in every method. It leaves out the frozen core's polarisation at Si. The calculation is scalar-relativistic, with no spin–orbit coupling, and so has no g shift and no orbital term. It has no vibrations either. Nuclear spins, moments and abundances are from EasySpin's table, after Stone (IAEA INDC(NDS)-0658 and 0650).", "lab_check": "For nuclei other than transition-metal guests' own, the method passed its check against 73 measured couplings of 45 centres: HSE06's median error in a coupling's size was 7%, with 65 within 30%. DD-PBE0's was 7%, r²SCAN's 10% and PBEsol's 19%. HSE06's median error in 16 measured quadrupole couplings' sizes was 8%, and 58 of 71 centres had the point group of their source's model. Signs weren't checked, and many of the measured values were read from abstracts or from others' tables. Another 8 measured centres have no finished calculation.", "known_error": "In tests in HSE06 on a few centres, the largest coupling of the atom with the most spin changed by up to 7% in a cell twice as large (5 centres, in SiC, AlN, Si₃N₄ and HfO₂), by up to 3% with a higher cutoff and finer grids (9 centres), and by under 1% when relaxed further (10). In the first two of those tests, weaker couplings changed by up to 11% and 6%. All of those were at the Γ point. For five more centres in smaller cells of InGaZnO₄, In₂O₃ and ZnO, three of them at a mean-value point, the higher cutoff and finer grids changed none by over 4%. In narrower gaps the spin reaches further, and the errors are larger: for Se⁺ in Si, in PBEsol, 512 sites on a mesh changed the nearest Si's coupling by about 20%, and a weaker one by over a factor of two. Each PAW file was tested on a few small radicals or free ions, against all-electron X2C in PySCF in the same functional, with the coupling's operator by our own code. Each isotope below has VASP's error in a for the worst test with s-like spin, and for the worst with pure p or d spin, whose a comes from polarisation alone, where there was such a test. Those errors are percentages of the all-electron HSE06 value, and a positive one lies on the side away from zero. With p or d spin, much of r²SCAN's and PBEsol's difference from HSE06 in a is this error in the core's treatment, so b and the atoms' spins compare the functionals more fairly. The field gradients weren't tested in that way. Quadrupole couplings of B, Zn, Ga, Ge and In may be somewhat off. Searching 61 defects again, with three times the random moves, found a lower state at 7 of their 183 stable charges (4%).", "definitions": "Couplings are for H = S·A·I, with the state's whole spin S, and include the sign of the isotope's magnetic moment. The isotropic part a is the contact term. The axial part b is half of the dipolar principal value of largest size, so an axial tensor has a + 2b along its axis and a − b across it. At g = 2, 28.0 MHz splits a line by 1 mT. Vzz is the electric field gradient's principal value of largest size, and η is |Vxx − Vyy|/|Vzz|. In the methods other than HSE06, b and Vzz are from the principal values whose axes lie nearest to HSE06's. An atom's spin is the net spin, in electrons, of all the space that is nearer to it than to any other atom, so a vacancy's is shared among its neighbours. The parts by angular momentum are those within its PAW sphere, which misses much of a diffuse orbital and can take in some of a neighbour's. Places are in Å from the defect's middle. They and the axes are in the Cartesian frame of the primitive cell below. A small v is a vacancy.", "notes": ["In the search this charge was never the lowest, at any Fermi level in the gap, so it would be seen only out of equilibrium, as after light or irradiation."], "structure_in_HSE06": {"in_words": "One Si lies 0.66 Å from a 3-fold site of N, with 1 C at 1.88 Å, 4 Si at 2.21 to 2.86 Å and 2 N at 2.80 to 2.81 Å. One C lies 0.37 Å from a 3-fold site of N, with 4 Si at 1.86 to 1.88 Å. Those two atoms are 1.88 Å apart.", "atoms_as_element_x_y_z_spin": ["Si 0.00 -0.01 -0.94 0.32", "C 0.00 0.01 0.94 0.00", "Si 1.68 0.74 1.28 0.01", "Si -1.47 1.11 1.28 0.00", "Si -0.18 -1.82 1.27 0.00", "Si -0.15 -2.12 -1.58 0.04", "Si -1.68 1.28 -1.57 0.03", "Si 2.02 0.91 -1.60 0.18"]}, "spin_on_all_atoms_by_element": {"HSE06": {"C": 0.0, "N": 0.39, "Si": 0.6}, "DD-PBE0": {"C": 0.0, "N": 0.39, "Si": 0.6}, "r²SCAN": {"C": 0.0, "N": 0.42, "Si": 0.58}, "PBEsol": {"C": 0.0, "N": 0.43, "Si": 0.56}}, "isotopes": {"²⁹Si": {"I": "1/2", "γ/2π_MHz/T": -8.465, "natural_abundance_percent": 4.6832, "tests_on_radicals": {"with s-like spin": {"all_electron_a_in_HSE06_MHz": -416, "VASP's_error_percent": {"HSE06": 1, "r²SCAN": -5, "PBEsol": 2}}, "with pure p spin": {"all_electron_a_in_HSE06_MHz": -145, "VASP's_error_percent": {"HSE06": 3, "r²SCAN": -15, "PBEsol": 8}}, "VASP's_error_in_b_in_HSE06_percent": -1}}, "¹³C": {"I": "1/2", "γ/2π_MHz/T": 10.708, "natural_abundance_percent": 1.07, "tests_on_radicals": {"with s-like spin": {"all_electron_a_in_HSE06_MHz": 288, "VASP's_error_percent": {"HSE06": 1, "r²SCAN": 9, "PBEsol": 5}}, "with pure p spin": {"all_electron_a_in_HSE06_MHz": 83.2, "VASP's_error_percent": {"HSE06": 5, "r²SCAN": 40, "PBEsol": 19}}, "VASP's_error_in_b_in_HSE06_percent": 3}}, "¹⁴N": {"I": "1", "γ/2π_MHz/T": 3.078, "Q_barn": 0.02044, "natural_abundance_percent": 99.632, "tests_on_radicals": {"with s-like spin": {"all_electron_a_in_HSE06_MHz": 127, "VASP's_error_percent": {"HSE06": 2, "r²SCAN": 13, "PBEsol": 5}}, "with pure p spin": {"all_electron_a_in_HSE06_MHz": 26.2, "VASP's_error_percent": {"HSE06": 6, "r²SCAN": 67, "PBEsol": 22}}, "VASP's_error_in_b_in_HSE06_percent": 3}}}, "about_the_shells": "No symmetry was imposed on the runs. The approximate point group has those of the crystal's operations that keep the nearby atoms within 0.07 Å (0.2 Å in a flexible network, if its bonds match), and the main spins and their couplings within 15%, in HSE06 or on a mesh if one was run. Spins and tensors are averaged over it, since the supercell and its k-point often have less symmetry than the defect. Where they split like nuclei by more than that, the group found is too low. A shell is the nuclei of one element that lie about as far from the defect's middle and whose principal values match within about 5% of the largest, by symmetry or by chance. Its values are their mean, and its place, neighbours and axis are those of one of them. Only the defect's own atoms, those with the most spin and the most strongly coupled are given, and none that lies nearly as close to the defect's image in the next cell. The values are for one frozen structure, whose spin can be gathered on fewer atoms than ESR finds. A real centre that hops or tunnels between like distortions shows their average, and one on another of the host's sites may differ.", "approximate_point_group": "C1", "shells": [{"nucleus": "²⁹Si", "count": 1, "role": "the defect's own and the one with the most spin in HSE06", "place_Å": "0.00 -0.01 -0.94", "neighbours": "1 C at 1.88 Å and 3 Si at 2.21 to 2.32 Å", "spin_on_each_atom": {"HSE06": 0.321, "DD-PBE0": 0.321, "r²SCAN": 0.309, "PBEsol": 0.295}, "spin_in_its_sphere_in_HSE06": {"s": 0.001, "p": 0.161, "d": 0.013}, "axial_b_MHz": {"HSE06": -55.3, "DD-PBE0": -55.5, "r²SCAN": -53.4, "PBEsol": -49.7}, "principal_values_in_HSE06_MHz": [-91.6, 75.2, 73.2], "axis_of_b_in_HSE06": "0.91 0.41 -0.03"}, {"nucleus": "¹³C", "count": 1, "role": "the defect's own", "place_Å": "0.00 0.01 0.94", "from_the_nearest_atom_with_the_most_spin_Å": 1.88, "neighbours": "4 Si at 1.86 to 1.88 Å", "spin_on_each_atom": {"HSE06": 0.002, "DD-PBE0": 0.002, "r²SCAN": 0.002, "PBEsol": 0.004}, "spin_in_its_sphere_in_HSE06": {"s": -0.001, "p": -0.001}, "isotropic_a_MHz": {"HSE06": -4.0, "DD-PBE0": -4.01, "r²SCAN": -1.98, "PBEsol": -3.16}, "core's_part_of_a_in_HSE06_MHz": 0.16, "axial_b_MHz": {"HSE06": 0.89, "DD-PBE0": 0.89, "r²SCAN": 0.79, "PBEsol": 0.8}, "principal_values_in_HSE06_MHz": [-4.98, -4.78, -2.22], "axis_of_b_in_HSE06": "0.87 0.43 -0.22"}, {"nucleus": "²⁹Si", "count": 1, "place_Å": "2.02 0.91 -1.60", "from_the_nearest_atom_with_the_most_spin_Å": 2.32, "neighbours": "3 N at 1.69 to 1.70 Å and 1 Si at 2.32 Å", "spin_on_each_atom": {"HSE06": 0.181, "DD-PBE0": 0.181, "r²SCAN": 0.167, "PBEsol": 0.156}, "spin_in_its_sphere_in_HSE06": {"s": 0.012, "p": 0.057, "d": 0.03}, "isotropic_a_MHz": {"HSE06": -97.5, "DD-PBE0": -97.7, "r²SCAN": -103, "PBEsol": -96.9}, "axial_b_MHz": {"HSE06": -22.7, "DD-PBE0": -22.8, "r²SCAN": -20.8, "PBEsol": -18.6}, "principal_values_in_HSE06_MHz": [-143, -75.5, -74.1], "axis_of_b_in_HSE06": "0.92 0.37 -0.09"}, {"nucleus": "²⁹Si", "count": 1, "place_Å": "-0.15 -2.12 -1.58", "from_the_nearest_atom_with_the_most_spin_Å": 2.21, "neighbours": "3 N at 1.70 to 1.72 Å and 1 Si at 2.21 Å", "spin_on_each_atom": {"HSE06": 0.036, "DD-PBE0": 0.036, "r²SCAN": 0.034, "PBEsol": 0.033}, "spin_in_its_sphere_in_HSE06": {"s": 0.003, "p": 0.013, "d": 0.005}, "isotropic_a_MHz": {"HSE06": -29.1, "DD-PBE0": -29.4, "r²SCAN": -26.9, "PBEsol": -24.5}, "axial_b_MHz": {"HSE06": -5.35, "DD-PBE0": -5.38, "r²SCAN": -4.91, "PBEsol": -4.5}, "principal_values_in_HSE06_MHz": [-39.8, -23.9, -23.6], "axis_of_b_in_HSE06": "-0.01 1.00 0.09"}, {"nucleus": "²⁹Si", "count": 1, "place_Å": "-1.68 1.28 -1.57", "from_the_nearest_atom_with_the_most_spin_Å": 2.21, "neighbours": "3 N at 1.71 to 1.72 Å and 1 Si at 2.21 Å", "spin_on_each_atom": {"HSE06": 0.031, "DD-PBE0": 0.031, "r²SCAN": 0.028, "PBEsol": 0.03}, "spin_in_its_sphere_in_HSE06": {"s": 0.002, "p": 0.011, "d": 0.005}, "isotropic_a_MHz": {"HSE06": -20.7, "DD-PBE0": -20.9, "r²SCAN": -18.8, "PBEsol": -16.5}, "axial_b_MHz": {"HSE06": -4.98, "DD-PBE0": -5.0, "r²SCAN": -4.46, "PBEsol": -4.12}, "principal_values_in_HSE06_MHz": [-30.6, -16.1, -15.4], "axis_of_b_in_HSE06": "-0.69 0.69 -0.20"}, {"nucleus": "¹⁴N", "count": 1, "place_Å": "1.53 2.52 -1.60", "from_the_nearest_atom_with_the_most_spin_Å": 3.04, "neighbours": "3 Si at 1.69 to 1.75 Å", "spin_on_each_atom": {"HSE06": 0.091, "DD-PBE0": 0.091, "r²SCAN": 0.092, "PBEsol": 0.09}, "spin_in_its_sphere_in_HSE06": {"s": 0.007, "p": 0.064}, "isotropic_a_MHz": {"HSE06": 19.0, "DD-PBE0": 19.0, "r²SCAN": 20.4, "PBEsol": 16.1}, "core's_part_of_a_in_HSE06_MHz": -4.72, "axial_b_MHz": {"HSE06": 4.99, "DD-PBE0": 4.99, "r²SCAN": 5.07, "PBEsol": 4.65}, "principal_values_in_HSE06_MHz": [29.0, 14.2, 13.9], "axis_of_b_in_HSE06": "0.66 0.75 -0.08", "quadrupole_coupling_eQVzz/h_MHz": {"HSE06": -1.76, "DD-PBE0": -1.76, "r²SCAN": -1.67, "PBEsol": -1.61}, "η_in_HSE06": 0.08}, {"nucleus": "²⁹Si", "count": 1, "place_Å": "1.68 0.74 1.28", "from_the_nearest_atom_with_the_most_spin_Å": 2.88, "neighbours": "3 N at 1.73 to 1.76 Å and 1 C at 1.86 Å", "spin_on_each_atom": {"HSE06": 0.009, "DD-PBE0": 0.009, "r²SCAN": 0.009, "PBEsol": 0.01}, "spin_in_its_sphere_in_HSE06": {"s": 0.003, "p": 0.003}, "isotropic_a_MHz": {"HSE06": -23.8, "DD-PBE0": -23.9, "r²SCAN": -24.1, "PBEsol": -24.6}, "axial_b_MHz": {"HSE06": -1.49, "DD-PBE0": -1.5, "r²SCAN": -1.49, "PBEsol": -1.46}, "principal_values_in_HSE06_MHz": [-26.8, -22.6, -21.9], "axis_of_b_in_HSE06": "0.72 0.61 0.34"}, {"nucleus": "¹⁴N", "count": 1, "place_Å": "2.66 0.36 -0.12", "from_the_nearest_atom_with_the_most_spin_Å": 2.81, "neighbours": "3 Si at 1.70 to 1.76 Å", "spin_on_each_atom": {"HSE06": 0.102, "DD-PBE0": 0.102, "r²SCAN": 0.103, "PBEsol": 0.098}, "spin_in_its_sphere_in_HSE06": {"s": 0.006, "p": 0.072}, "isotropic_a_MHz": {"HSE06": 13.2, "DD-PBE0": 13.2, "r²SCAN": 15.3, "PBEsol": 9.89}, "core's_part_of_a_in_HSE06_MHz": -5.52, "axial_b_MHz": {"HSE06": 5.76, "DD-PBE0": 5.76, "r²SCAN": 5.86, "PBEsol": 5.24}, "principal_values_in_HSE06_MHz": [24.7, 7.49, 7.31], "axis_of_b_in_HSE06": "0.81 0.29 0.50", "quadrupole_coupling_eQVzz/h_MHz": {"HSE06": -1.71, "DD-PBE0": -1.72, "r²SCAN": -1.61, "PBEsol": -1.57}, "η_in_HSE06": 0.31}], "agreement_between_methods": {"about": "Each is against HSE06. The overlap is 1 − Σ|s − s′|/Σ(|s| + |s′|) over all atoms, and is 1 where their spins are the same. The counts and the mean are over the shells above that have a principal value of 5 MHz or more in HSE06, and the mean is of the changes' sizes, in the principal value whose axis lies nearest to that of HSE06's largest. DD-PBE0 has nearly HSE06's share of exact exchange in this host, so their agreement is little test.", "DD-PBE0": {"overlap_of_the_atoms'_spins": 1.0, "shells_with_the_same_sign_of_a": "7 of 7", "same_strongest_shell": true, "mean_change_in_the_largest_principal_value_percent": 0}, "r²SCAN": {"overlap_of_the_atoms'_spins": 0.97, "shells_with_the_same_sign_of_a": "6 of 7", "same_strongest_shell": true, "mean_change_in_the_largest_principal_value_percent": 10}, "PBEsol": {"overlap_of_the_atoms'_spins": 0.94, "shells_with_the_same_sign_of_a": "6 of 7", "same_strongest_shell": true, "mean_change_in_the_largest_principal_value_percent": 13}}, "host_crystal": {"space_group": "P6_3/m", "primitive_cell_Å": ["0.0000 0.0000 -2.9061", "3.8027 -6.5865 0.0000", "-7.6055 0.0000 0.0000"], "supercell_matrix": [[0, 2, 1], [0, 1, -1], [-4, -1, 0]], "nearest_image_Å": 13.2}, "run_times": ["a rough start in PBEsol or PBEsol+U, an HSE06 relaxation, and the couplings in HSE06 and then in the three other methods, in VASP (168 atoms): 2,225 s on 16 vCPUs (Intel Xeon)."]}